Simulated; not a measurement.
{"formula": "LuVO4", "space_group": "I4_1/amd", "property": "point defect", "of": {"defect": "interstitial Lu"}, "method": {"name": "r²SCAN supercell at one k-point, searched from several starting structures in PBEsol, relaxed in VASP, given its energies by single points in our DFT code, corrected for its size, and set against HSE06's band edges", "program": "VASP 6.6.1 for the supercells' structures, with our DFT code for their energies, our DFT code for the band edges and the permittivity, and pydefect 0.10.1 for the correction", "known_error": "This sort of defect wasn't checked systematically, but donors' levels deeper than 0.1 eV were 0.4 eV from measured ones on average, and anion vacancies' 0.6 eV; formation energies were 0.5 eV off for Schottky and Frenkel pairs, nearly all in halides, and a like calculation of neutral oxygen vacancies was 0.8 eV off. All those tests but the oxygen vacancies' had VASP's energies for the supercells, and not our DFT code's. The cells weren't relaxed again in our DFT code, which would usually change the energies only slightly. A capture's relaxation and emission peak are more sensitive to that."}, "notes": ["Charges from +3 to +1 were calculated, in a supercell of 72 atoms whose images lie 9.9 Å apart. There, at one mean-value k-point, away from Γ, VASP relaxed nine defect structures with PBEsol, and then, with r²SCAN, the best at each charge that the defect held. A relaxation stops, often at its first step in the second functional, once it is predicted to gain under 4 meV more in the first or 8 meV in the second, and that gain is counted. One that runs out of steps may have up to 50 meV left. The size correction (after Kumagai and Oba) uses a static permittivity of 9.4 to 16.0 by axis.", "The remaining notes are on the crystal's structure and ground state.", "In our tests on thirteen oxides of pentavalent V, the gap in r²SCAN was from 13% narrower than the measured one to 30% wider, and more often wider."], "caution": "Some of these results are doubtful; see the notes after them.", "values": {"host_band_gap_eV": 4.48, "stable_charges": [3, 2, 1, 0], "further_charges_may_be_stable": true, "transition_levels": [{"charges": "+3/+2", "above_valence_band_eV": 2.78, "below_conduction_band_eV": 1.7}, {"charges": "+2/+1", "above_valence_band_eV": 3.34, "below_conduction_band_eV": 1.14}, {"charges": "+1/0", "above_valence_band_eV": null, "below_conduction_band_eV": null}], "formation_energy_with_fermi_level_at_valence_band_top_eV": {"+3": -5.67, "+2": -2.89, "+1": 0.45, "0": null}, "formation_energy_with_fermi_level_in_mid_gap_eV": 1.05, "growth_for_these_energies": {"favours_the_defect": "most", "chemical_potentials_from_elements_at_0_K_eV": {"Lu": -4.94}, "in_equilibrium_with": ["solid Lu₂O₃ from the Materials Project", "solid LuVO₃ from the Materials Project"]}, "opposite_growth": {"chemical_potentials_from_elements_at_0_K_eV": {"Lu": -9.17}, "in_equilibrium_with": ["O₂ gas at 1000 K and 1 bar", "solid V₂O₅ from our own calculations"], "adds_to_formation_energy_eV": 4.23}, "unpaired_electrons": {"+3": 0, "+2": 1, "+1": 2}, "capture_of_a_carrier": {"charge_before": 2, "captures": "hole", "zero_phonon_line_eV": 2.78, "relaxation_energy_eV": 1.07, "mean_phonon_energy_meV": 72, "huang_rhys_factor": null, "classical_barrier_to_nonradiative_capture_eV": null, "emission_peak_if_radiative_eV": 1.71, "emission_width_at_300_K_eV": 0.69}}, "structure": {"origin_choice": 2, "cell": {"a": 7.016, "c": 6.215}, "sites": [["Lu", "4a", 0, 0.75, 0.125], ["V", "4b", 0, 0.25, 0.375], ["O", "16h", 0, 0.0631, 0.1996]], "relaxed_in": "r²SCAN", "starting_structure": "a measured one from the Crystallography Open Database"}, "ground_state": {"method": "r²SCAN", "program": "our DFT code", "energy_above_hull_meV_per_atom": 0, "magnetic_order": "none"}, "notes_on_the_results": {"notes": ["Aligned by the mean electrostatic potential, HSE06's valence-band top lies 0.68 eV below r²SCAN's, and its conduction-band bottom 0.51 eV above r²SCAN's, whose gap is 3.28 eV with the supercell's settings. Unless it is said below, a deep level stays put while those edges move, so its depth changes by that edge's shift.", "The formation energies and levels are from single points in our DFT code with r²SCAN, at the same k-point, on the structures that VASP relaxed: the perfect cell's and the defect's at charges of +3, +2 and +1. The elements' energies are our DFT code's too, as the chemical potentials are. The structures, the spins, the orbitals that decide which states count, the band masses and the relaxation that follows a capture are VASP's. So are r²SCAN's own gap and band edges above, and the energy by which the perfect crystal traps a carrier, which therefore compares only roughly with the energies here.", "The level (+1/0) isn't given: a further electron may well be held like the one before it, but this method can't show how deeply. It isn't known whether the defect can turn negative.", "At a charge of +3, it has 6 O at 2.11 to 2.28 Å. At a charge of +2, with one unpaired electron and 81% of the atoms' spin on one V, it has 6 O at 2.08 to 2.33 Å. At a charge of +1, with two unpaired electrons and 82% of the atoms' spin on two V, it has 6 O at 2.12 to 2.24 Å.", "From its element at 0 K, whatever else that would form, it costs 4.94 eV less.", "At a charge of +2 the defect can capture a hole from the valence-band top, which frees 2.78 eV. The atoms then move, by 3.0 amu^½ Å in mass-weighted distance, and give 1.07 eV to phonons, so the emission peaks at 1.71 eV. Of that relaxation, 0.25 eV is the correction for the cell's size, mostly for the ions' polarisation beyond it. The motion and its forces are only those within the cell. By the forces that set off that motion, the phonons' mean energy is 72 meV. That makes the band 0.65 eV wide at half its height in the cold, and 0.69 eV at 300 K. The classical barrier to capture and the Huang–Rhys factor are too sensitive to the small forces that were left on the initial structure to be given. Any error in HSE06's gap passes into these energies. Stiff modes rule the phonons' mean energy, so a Huang–Rhys factor made from it would be a lower bound. The hole is taken from its band's edge, though by this method it first traps itself in this crystal, by perhaps 0.29 eV, which would lower the zero-phonon line by as much. In our tests in GaN, this method's emission peaks were 0.15 to 0.9 eV too low.", "These numbers aren't settled, and are only for information. With the Fermi level at the valence-band top, the formation energy came out at 4.80 eV or less at a charge of 0. A bound isn't a run's energy, but that of the next charge with a weakly bound carrier added.", "O₂ is taken as no richer than at 1000 K and 1 bar, and all else is at 0 K. With the Fermi level less than 1.89 eV above the valence-band top its energy is below zero, so it would form until it had pushed the Fermi level back.", "The size correction reaches 1.9 eV, so the energy at a charge of +3 is less sure. Each charge's spin was chosen in PBEsol, at a k-point that splits degenerate levels, so a higher one may be the true one. Only its likeliest places were calculated, so a lower one may have been missed. Only the nearest neighbours are listed, so longer bonds may be left out. In such a compound of V, HSE06's gap may be too wide as well as too narrow, and the levels' depths err with it. The edges' error also passes into the formation energies of charged states, and of those with a shallow or localised carrier."]}, "run_times": {"this_property": ["Our DFT code, r²SCAN single point, 5 runs: from 7 s (12 atoms, 4×4×4 k-mesh) to 2.7 min (73 atoms, 1 k-point, spin-polarised, charged cell) on 4 vCPUs, summing to 7.1 min.", "Our DFT code, HSE06 single point (12 atoms, 32 k-points): 12 s on 16 vCPUs (AMD EPYC).", "Our DFT code, r²SCAN single point with band energies (12 atoms, 5×5×5 k-mesh, bands at 4 k-points): 6 s on 4 vCPUs (AMD EPYC).", "Our DFT code, r²SCAN DFPT Γ-point phonons, permittivity and Born charges with their ground state (12 atoms, 4×4×4 k-mesh, further k-points of its own for the field's response): 11 s on 16 vCPUs (AMD EPYC).", "pydefect, finite-size charge corrections, 14 runs: 2 to 3 s each on 4 vCPUs, summing to 30 s.", "Its runs, timed or not, include those on the perfect crystal, and any on an element, but not those behind its hull of competing phases."]}}